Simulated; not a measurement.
{"formula": "La4Ti3O12", "space_group": "R-3", "property": "surface energy and band edges", "of": {"face": "(1 0 -1 1)", "termination": "O, with Ti at 0.63 Å beneath it as cut"}, "method": {"name": "r²SCAN on a slab, with HSE06 for the band edges that are marked so", "program": "dft", "known_error": "In our tests on ten faces, ionisation energies were on average 0.4 eV off in HSE06 and 0.8 in r²SCAN, and up to 1.1 and 1.7 too low (MgO), and seven faces' affinities 0.3 and 0.4 eV off on average, and up to 0.9 and 1.2; the surface energy is untested."}, "notes": ["The band edges are the crystal's own, and leave out the face's states in the gap.", "The cut isn't flat, but goes round some atoms.", "The cut breaks 16.2 La–O (2.46 to 2.81 Å) and 8.1 Ti–O (1.86 to 2.10 Å) bonds per nm², for the two new faces together.", "The slab is bare and stoichiometric. A learned potential (PET-OMat) chose its cut and starting positions, from which r²SCAN relaxed it, with its middle held. A reconstruction may have been missed.", "The remaining notes are on the crystal's structure and ground state.", "In a wide-gap oxide of Ti, V, Nb, Ta, Mo or W, the gap in r²SCAN is typically 0 to 15% below the measured edge of absorption, by our tests."], "caution": "Some of these results are doubtful; see the notes after them.", "structure": {"cell": {"a": 5.562, "c": 26.213}, "sites": [["La", "6c", 0, 0, 0.134], ["La", "6c", 0, 0, 0.2877], ["Ti", "3a", 0, 0, 0], ["Ti", "6c", 0, 0, 0.4245], ["O", "18f", -0.0011, 0.4408, 0.2921], ["O", "18f", 0.0056, 0.5697, 0.8778]], "relaxed_in": "r²SCAN", "starting_structure": "a measured one from the Crystallography Open Database", "slab": {"atoms": 95, "thickness_A": 23.7, "surface_cell": {"a": 5.56, "b": 9.31, "gamma": 107.4}}}, "values": {"surface_energy_J_per_m2": 1.5, "ionisation_energy_eV": 6.57, "electron_affinity_eV": 3.13, "ionisation_energy_hse06_eV": 7.24, "electron_affinity_hse06_eV": 2.66, "gap_at_face_eV": 3.19, "filled_surface_states_above_valence_top_eV": 0.24, "tensile_surface_stress_averaged_over_directions_N_per_m": 0.2, "outer_atoms_move_out_from_slab_middle_A": {"O": 0.27}}, "ground_state": {"method": "r²SCAN", "program": "dft", "energy_above_hull_meV_per_atom": 9, "magnetic_order": "none"}, "notes_on_the_results": {"notes": ["Another cut of this face, which the learned potential puts about as low or lower, wasn't calculated to the end or failed a check."]}, "run_times": {"this_property": ["The learned potential PET-OMat, first guess at the structure, which DFT may not use (19 atoms): 10 s on 4 vCPUs (AMD EPYC).", "The learned potential PET-OMat, screening and relaxations of candidate slabs, 4 runs: from 3.2 min (at most 128 atoms, 1 face) to 6.3 min (at most 128 atoms, 13 faces) on 16 vCPUs, summing to 17 min.", "r²SCAN relaxation in a fixed cell, 8 runs (cell with vacuum): from 25 s (38 atoms, 9 k-points, 6 steps) to 38 min (190 atoms, 4 k-points, 8 steps) on 16 vCPUs, summing to 93 min.", "r²SCAN single point, 5 runs: from 7 s (19 atoms, 48 k-points) to 15 s (38 atoms, 16 k-points, cell with vacuum) on 4 vCPUs (AMD EPYC), summing to 54 s.", "r²SCAN single point, 11 runs: from 11 s (38 atoms, 36 k-points) to 9.4 min (190 atoms, 6 k-points, cell with vacuum) on 16 vCPUs (AMD EPYC), summing to 24 min.", "r²SCAN single point with band energies, 4 runs (cell with vacuum): from 24 s (57 atoms, 16 k-points, bands at 14 k-points) to 21 min (190 atoms, 6 k-points, bands at 14 k-points) on 16 vCPUs, summing to 40 min.", "r²SCAN single point with band energies, 2 runs (19 atoms, bands at 1 k-point): 3 s (25 k-points) and 4 s (32 k-points) on 4 vCPUs (AMD EPYC).", "HSE06 single point with band energies (19 atoms, 25 k-points, bands at 1 k-point): 41 s on 16 vCPUs (AMD EPYC).", "HSE06 single point, 3 runs (cell with vacuum): from 3.4 min (38 atoms, 9 k-points) to 55 min (57 atoms, 6 k-points) on 16 vCPUs (AMD EPYC), summing to 80 min.", "Together these used 68 vCPU-hours.", "These runs were for 4 cuts of its faces together."]}}